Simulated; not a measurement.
{"formula": "NbSi2", "space_group": "P6_222", "property": "electric field gradients and quadrupole couplings", "method": {"name": "r²SCAN", "program": "dft", "known_error": "In our tests on 74 crystals, 83 quadrupole couplings of various elements lay typically 10% from the measured ones, and within 25% four times in five, though small ones can be far off."}, "notes": ["The gradients are for atoms at rest. Vzz is the tensor's principal value of largest size. A coupling is the size of eQVzz/h, for the isotope's tabulated quadrupole moment Q (Stone, IAEA, INDC(NDS)-0833, 2021)."], "caution": "Some of these results are doubtful; see the notes after them.", "values": {"sites": {"Nb": {"Vzz_1e21_V_per_m2": 2.57, "asymmetry": 0.93, "Vzz_axis": "at right angles to c (towards a neighbouring Si)", "isotope": "93Nb", "quadrupole_coupling_size_MHz": 19.9, "highest_NQR_line_MHz": 3.07}, "Si": {"Vzz_1e21_V_per_m2": -2.59, "asymmetry": 0.53}}}, "structure": {"cell": {"a": 4.796, "c": 6.579}, "sites": [["Nb", "3c", 0.5, 0, 0], ["Si", "6i", 0.1584, 0.3168, 0]], "relaxed_in": "r²SCAN", "starting_structure": "a measured one from the Crystallography Open Database"}, "ground_state": {"method": "r²SCAN", "program": "dft", "energy_above_hull_meV_per_atom": 0, "magnetic_order": "none"}, "notes_on_the_results": {"notes": ["By Löwdin's projections, Nb's d orbitals hold 4.63 electrons, and dxy + dx²−y² − (dxz + dyz)/2 − dz² is +0.11, with z along the axis of Vzz. These counts move charge from anions to cations, so they compare only between sites with like neighbours, and to about 0.03 electron. A positive imbalance makes Vzz more positive, but uneven p orbitals, which aren't counted, often outweigh it.", "At Si, a coarser mesh of k-points may change the gradient by up to a quarter, or by 0.04 × 10²¹ V/m² where it is small.", "Where the asymmetry is near 1, Vzz's sign and axis say little."]}, "run_times": {"this_property": ["r²SCAN single point with electric field gradients (9 atoms, 3,757 k-points): 15 s on 16 vCPUs (AMD EPYC).", "r²SCAN single point with electric field gradients (9 atoms, 1,690 k-points): 25 s on 4 vCPUs (Intel Xeon).", "r²SCAN single point (9 atoms, 968 k-points): 18 s on 4 vCPUs (Intel Xeon).", "Together these used 6.9 vCPU-minutes."]}}